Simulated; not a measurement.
{"formula": "V15MoFe4", "space_group": "P4/mmm", "property": "relaxed structure and formation energy", "method": {"name": "r²SCAN", "program": "dft", "known_error": "On magnetic metals in our tests, it missed measured formation enthalpies by 0.08 eV per atom and volumes by 2% on average. Its competing phases and elements may have used any of our builds. Put on one zero, their energies agreed within 0.13 meV per atom in nine of ten, but about one magnetic run in fifty ended in another state."}, "notes": ["A learned potential took the relaxation's first steps, and DFT finished it. No distortion of lower symmetry was looked for, except any that an order of spins or orbitals brings, so the crystal may be unstable against one.", "The hull is built from a list of measured and predicted phases of these elements, in the same method. Most of those were relaxed by a learned potential and then loosely by DFT, which in a few left the potential's cell as it was.", "In our tests the cohesive energies of 22 transition metals missed by 0.4 eV per atom on average, and a compound carries its elements' errors in proportion.", "The states at the Fermi level are averaged over about 0.1 eV.", "A label such as V1 counts that element's sites, in the structure's order.", "The formation energy is relative to bcc V, bcc Mo and ferromagnetic bcc Fe.", "Our list of phases has no other structure of this formula, so none was compared.", "r²SCAN puts the magnetic metals Cr, Fe and Co too low in energy beside many of their compounds, so one that has been made can seem unstable, most of all where that element is among its competing phases. In our tests, the formation energies of CoSb, Co₂P, Zr₂Co, HfCo₂, FeGe, FeSi and Cr₃Si lay about 0.1 to 0.2 eV per atom above measured ones, but those of Pt's alloys with Cr or Fe (CrPt₃, FePt, FePt₃ and Fe₃Pt) lay about as far below.", "r²SCAN can give a metal moments that are too large, or that the real one lacks, and can choose the wrong order."], "caution": "Some of these results are doubtful; see the notes after them.", "values": {"formation_energy_eV_per_atom": -0.061, "energy_above_hull_meV_per_atom": 24, "cohesive_energy_eV_per_atom": 4.78, "band_gap_eV": 0.0, "states_at_fermi_level_per_eV_per_atom": 0.9, "unenhanced_sommerfeld_coefficient_mJ_per_K2_per_mol_of_atoms": 2.12, "density_g_per_cm3": 6.98, "volume_Å3_per_atom": 12.9, "magnetic_order": "ferrimagnetic", "kind_of_order_is_decided_in_this_method": false, "net_moment_μB_per_formula_unit": 0.95, "dimensions_of_bonding": 3, "is_polar": false, "nearest_neighbours_Å": {"V–V": 2.54, "V–Fe": 2.55, "V–Mo": 2.59}, "neighbours": {"V1": "10 V (8 at 2.59 and 2 at 2.99 Å) and 4 Mo at 2.95 Å", "V2 and V6": "10 V (4 at 2.55 to 2.56 and 6 at 2.93 to 2.95 Å) and 4 Fe at 2.55 to 2.56 Å", "V3 and V4": "10 V (8 at 2.54 to 2.56 and 2 at 2.95 to 2.99 Å) and 4 Fe at 2.95 Å", "V5": "10 V (4 at 2.54 to 2.59 and 6 at 2.93 to 3.07 Å), 2 Fe at 2.55 Å and 2 Mo at 2.59 Å", "Mo": "12 V (8 at 2.59 and 4 at 2.95 Å) and 2 Fe at 3.01 Å", "Fe1": "12 V (8 at 2.55 and 4 at 2.95 Å), 1 Fe at 2.93 Å and 1 Mo at 3.01 Å", "Fe2": "12 V (4 at 2.55, 4 at 2.56 and 4 at 2.95 Å) and 2 Fe at 2.93 and 2.95 Å"}, "lowest_mixture_of_other_formulas": [{"formula": "V3Fe", "space_group": "P4/mmm", "share_of_atoms": 0.8, "formation_energy_eV_per_atom": -0.085, "structure_is_by_analogy": true}, {"formula": "V3Mo2", "space_group": "R-3m", "share_of_atoms": 0.11, "formation_energy_eV_per_atom": -0.121, "structure_is_by_analogy": true}, {"formula": "V14Mo", "space_group": "P-1", "share_of_atoms": 0.09, "formation_energy_eV_per_atom": -0.04, "structure_is_from": "our own calculations"}], "energy_above_that_mixture_meV_per_atom": 24}, "structure": {"cell": {"a": 4.171, "c": 14.827}, "sites": [["V", "1a", 0, 0, 0], ["V", "2e", 0, 0.5, 0.5], ["V", "2g", 0, 0, 0.2017], ["V", "2g", 0, 0, 0.4007], ["V", "4i", 0, 0.5, 0.1035], ["V", "4i", 0, 0.5, 0.3013], ["Mo", "1c", 0.5, 0.5, 0], ["Fe", "2h", 0.5, 0.5, 0.2028], ["Fe", "2h", 0.5, 0.5, 0.4004]], "relaxed_in": "r²SCAN", "before_relaxation": {"source": "a calculated one from the Alexandria database", "space_group": "P4/mmm", "cell": {"a": 4.159, "c": 14.698}, "sites": [["V", "1a", 0, 0, 0], ["V", "2e", 0, 0.5, 0.5], ["V", "2g", 0, 0, 0.2038], ["V", "2g", 0, 0, 0.4017], ["V", "4i", 0, 0.5, 0.1049], ["V", "4i", 0, 0.5, 0.3028], ["Mo", "1c", 0.5, 0.5, 0], ["Fe", "2h", 0.5, 0.5, 0.2051], ["Fe", "2h", 0.5, 0.5, 0.4014]]}}, "notes_on_the_results": {"notes": ["The magnetic order is undecided, since the lowest states are too close to rank with confidence."]}, "run_times": {"relaxation_and_ground_state": ["The learned potential PET-OMat, first guess at the structure, which DFT may not use (20 atoms): 7 s on 4 vCPUs (Intel Xeon).", "r²SCAN single point (20 atoms, 32 k-points, spin-polarised): 2.1 min on 4 vCPUs (Intel Xeon).", "r²SCAN single point, 2 runs (20 atoms, spin-polarised, light settings): 43 s (144 k-points) and 5.0 min (128 k-points) on 16 vCPUs.", "r²SCAN relaxation, 3 runs (20 atoms, 243 k-points): from 13 s (6 steps) to 44 s (spin-polarised, 6 steps) on 16 vCPUs (AMD EPYC), summing to 84 s.", "r²SCAN single point (20 atoms, 144 k-points, light settings): 15 s on 4 vCPUs (Intel Xeon).", "r²SCAN single point, 89 runs: from 7 s (20 atoms, 144 k-points, spin-polarised, light settings) to 2.5 min (20 atoms, 1,024 k-points, spin-polarised) on 16 vCPUs, summing to 52 min.", "r²SCAN relaxation, with its SCF unconverged (40 atoms, 100 k-points, spin-polarised): 4.6 min on 16 vCPUs (AMD EPYC).", "r²SCAN relaxation (40 atoms, 100 k-points, spin-polarised, 4 steps): 59 min on 32 vCPUs (Intel Xeon).", "r²SCAN single point with band energies (20 atoms, 1,024 k-points, bands at 103 k-points, spin-polarised): 2.5 min on 16 vCPUs (Intel Xeon).", "Together these used 49 vCPU-hours."]}}